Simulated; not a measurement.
{"formula": "Tl2PbTeO8", "space_group": "P2/m", "property": "refractive index and optical absorption", "method": {"name": "r²SCAN by independent particles, moved to HSE06's gap, without excitons, local fields, phonons or spin–orbit coupling", "program": "dft"}, "caution": "Some of these results are doubtful; see the notes after them.", "values": {"refractive_index_at_589_nm": null, "onset_of_direct_absorption_at_1_per_μm_eV": null}, "structure": {"cell": {"a": 4.938, "b": 6.7, "c": 4.973, "beta": 92.65}, "sites": [["Tl", "2i", 0, 0.2559, 0], ["Pb", "1g", 0.5, 0, 0.5], ["Te", "1h", 0.5, 0.5, 0.5], ["O", "2m", 0.2103, 0, 0.188], ["O", "2n", 0.2321, 0.5, 0.2043], ["O", "4o", 0.3095, 0.281, 0.6682]], "relaxed_in": "r²SCAN", "starting_structure": "a calculated one from the Alexandria database"}, "ground_state": {"method": "r²SCAN", "program": "dft", "energy_above_hull_meV_per_atom": 51, "magnetic_order": "none"}, "notes_on_the_results": {"notes": ["The unshifted direct gap is under 0.15 eV. The dipoles grow as one over that gap, and a shift doesn't shrink them, so the absorption near the edge can be far too high. So none of the figures in these notes is given as a value.", "Optical spectrum by independent particles, in the DFT code with r²SCAN, without excitons, local fields, phonons or spin–orbit coupling. Every transition is moved up by 0.45 eV, which makes the least direct gap 0.54 eV, as in HSE06. The band gap in HSE06 is 0.47 eV, and without phonons nothing is absorbed between the two.", "The transition across r²SCAN's least direct gap, at Γ, is forbidden or nearly so: its Kane energy 2|p|²/m is under 0.01 eV. No transition at that point up to 3.0 eV higher has a mean Kane energy of 1 eV.", "Averaged over polarisations, absorption reaches 1 per μm (10⁴ cm⁻¹) at 0.57 eV, which is 0.10 eV above the band gap of 0.47 eV, and 10 per μm at 0.76 eV. At 589 nm (2.10 eV) it is 8.6 per μm.", "Some polarisation reaches 1 per μm at 0.56 eV, and at 0.71 eV all of them do, a spread of 0.16 eV. The first polarisation lies at 38° from c and the last at 13° from c, 51° apart.", "Up to 8 eV, the mean ε₂, smoothed by 0.1 eV, has peaks of 5.9 at 0.8 eV, 3.1 at 4.3 eV and 4.8 at 5.8 eV.", "With the ions held, the mean permittivity is 7.60 in the static limit, for a long-wave index of 2.76 and a birefringence of 0.316. At 589 nm the mean refractive index is 2.40 (2.20 at 42° from a, 2.42 at 44° from c and 2.57 along b), with a birefringence of 0.362. That photon's energy lies above the direct gap, so the index there is the real part of a complex one, and can change fast with the wavelength. The mean index doesn't rise from 656 nm to 486, where it is 2.40 and 2.37, so it has no Abbe number.", "Sunlight (AM1.5G) offers 66.8 mA/cm² above the band gap of 0.47 eV, of which a film 500 nm thick on a mirror, with no reflection at its front, absorbs 63.1 by direct transitions. With only the radiative loss of a perfect absorber with that gap, the film's efficiency would be 12.5%.", "The shift exceeds the gap that it corrects, so the strength of the absorption near the edge is uncertain. With Tl and Pb, spin–orbit coupling could lower the edge by anything from almost nothing to about 1.2 eV, and no value from this spectrum is corrected for that. If p, d or f levels of Tl, Pb and Te form a band edge, spin–orbit coupling mixes them, which can brighten a weak or forbidden transition, though not one that parity forbids, and can shrink the spread between polarisations.", "The remaining notes are on the crystal's structure and ground state.", "In r²SCAN, a gap as narrow as this crystal's is often half the real one, or less.", "Spin–orbit coupling takes the ground state's density of states at the Fermi level from 0.00 to 0.06 per eV per atom."], "on_the_method": {"known_error": "Our tests don't cover a spectrum that fails its checks."}}, "run_times": {"this_property": ["HSE06 single point with band energies, 2 runs (12 atoms, 108 k-points): 32 s (bands at 6 k-points) and 65 s (bands at 5 k-points) on 16 vCPUs (Intel Xeon).", "r²SCAN single point with independent-particle optics (12 atoms, 360 k-points, 180-point k-mesh for the optics, 88 bands, k·p interpolation between the k-points): 33 s on 16 vCPUs (Intel Xeon).", "r²SCAN single point with independent-particle optics (12 atoms, 360 k-points, 1 k-point for the optics, 15 empty bands): 12 s on 16 vCPUs (Intel Xeon).", "Together these used 38 vCPU-minutes."]}}